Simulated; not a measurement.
{"formula": "TiFeAl", "space_group": "Cmcm", "property": "magnetic ordering temperature, exchange couplings and magnons", "method": {"name": "r²SCAN linear response, with a classical Monte Carlo", "program": "The DFT code and UppASD 6.0.2"}, "notes": ["The spins are turned slightly, with all the electrons free to relax, and the energy is mapped on E = −Σ J e·e over pairs of unit vectors, so a positive J favours parallel spins.", "The Curie–Weiss temperature is much rougher than an ordering temperature, and can have the wrong sign where couplings compete.", "A coupling's neighbours are the number of such pairs that an atom of its first site has, on average.", "The remaining notes are on the crystal's structure and ground state.", "r²SCAN puts the magnetic metals Cr, Fe and Co too low in energy beside many of their compounds, so one that has been made can seem unstable, most of all where that element is among its competing phases.", "r²SCAN can give a metal moments that are too large, or that the real one lacks, and can choose the wrong order."], "caution": "The crystal's structure or ground state is in some doubt; see the notes after the results.", "structure": {"cell": {"a": 4.178, "b": 9.861, "c": 4.163}, "sites": [["Ti", "4c", 0, 0.1023, 0.25], ["Fe", "4c", 0, 0.7583, 0.25], ["Al", "4c", 0, 0.4018, 0.25]], "relaxed_in": "r²SCAN", "starting_structure": "a calculated one from the Alexandria database"}, "values": {"curie_temperature_K": 693, "mean_field_temperature_K": 1030, "curie_weiss_temperature_K": 1030, "model_keeps_the_order": true, "magnon_bandwidth_meV": 752, "spin_wave_stiffness_meV_Å2": 659, "exchange_stiffness_pJ_per_m": 8.2, "mean_spins_with_what_they_induce_μB": {"Fe": 1.33}, "chief_couplings": [{"pair": "Fe–Fe", "distance_Å": 2.95, "neighbours": 4, "J_meV": 59.7}, {"pair": "Fe–Fe", "distance_Å": 4.16, "neighbours": 2, "J_meV": -1.4}, {"pair": "Fe–Fe", "distance_Å": 4.18, "neighbours": 2, "J_meV": -4.4}, {"pair": "Fe–Fe", "distance_Å": 5.2, "neighbours": 2, "J_meV": 3.3}, {"pair": "Fe–Fe", "distance_Å": 5.35, "neighbours": 4, "J_meV": 4.0}, {"pair": "Fe–Fe", "distance_Å": 5.9, "neighbours": 4, "J_meV": 3.6}, {"pair": "Fe–Fe", "distance_Å": 6.91, "neighbours": 4, "J_meV": 3.7}, {"pair": "Fe–Fe", "distance_Å": 8.06, "neighbours": 2, "J_meV": -3.8}]}, "ground_state": {"method": "r²SCAN", "program": "dft", "energy_above_hull_meV_per_atom": 42, "magnetic_order": "ferrimagnetic", "kind_of_order_is_decided_in_this_method": false}, "repeats": [{"of": "the spins' linear response", "report": ["It gave no result. No other code that we have gives this response for a metal."]}], "notes_on_the_results": {"notes": ["In this calculation it is a metal. The moment on Ti (0.73 μB) counts as induced, and not as a spin. Induced moments are by Hirshfeld's partitioning.", "All of one atom's couplings add up to: Fe +267 meV. The model fades them out between 12 and 24 Å, and each sum is of the faded ones, though the chief couplings are given whole.", "In the model this order is stable against every small turn, so no spiral, canting or other order lies lower.", "The magnons are from linear spin-wave theory without anisotropy. Their stiffness is the geometric mean of three principal values that run from 560 to 860 meV Å². The higher magnons would be broadened by the electrons' spin flips.", "The response is on a k-mesh of 1,296 points, with a smearing of 0.1 eV.", "A metal's distant couplings converge slowly. In our test on 142 metals of up to 16 atoms, by the force theorem, a k-mesh 1.5 times as fine, with the couplings faded out by 36 Å, changed the mean-field temperature by a median 1%. It changed those stiffnesses and magnon speeds that we would give as values by a median 3%, and one in ten by over 14%, and it reversed the order's stability against small turns in 9 of the metals.", "The remaining notes are on the crystal's structure and ground state.", "Another structure of this formula, one from the Materials Project in space group Amm2, lies 18 meV per atom below the crystal.", "The magnetic order is undecided, since the lowest states are too close to rank with confidence."]}, "run_times": {"this_property": ["r²SCAN single point (6 atoms, 200 k-points, spin-polarised, light settings): 7 s on 4 vCPUs (Intel Xeon).", "r²SCAN single point with exchange couplings (6 atoms, 1,296 k-points, spin-polarised): 9.2 min on 4 vCPUs (Intel Xeon).", "UppASD, classical Heisenberg Monte Carlo temperature scan with the model's ground state and spin waves (2 spins and 1,368 couplings per cell, supercells of some thousands of spins): 5.9 min on 4 vCPUs (AMD EPYC).", "Together these used 61 vCPU-minutes."]}}